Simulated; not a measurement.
{"formula": "CaHf8S16", "space_group": "P-3m1", "property": "electric field gradients and quadrupole couplings", "method": {"name": "r²SCAN+rVV10", "program": "dft", "known_error": "In our tests on 74 crystals, 83 quadrupole couplings of various elements lay typically 10% from the measured ones, and within 25% four times in five, though small ones can be far off."}, "notes": ["The gradients are for atoms at rest. Vzz is the tensor's principal value of largest size. A coupling is the size of eQVzz/h, for the isotope's tabulated quadrupole moment Q (Stone, IAEA, INDC(NDS)-0833, 2021). A site's number counts its element's sites in the structure's order.", "Spin–orbit coupling is left out, which can move the gradients at and beside Hf. In our tests it moved some heavy elements' by next to nothing, and Bi's in Bi₂Se₃ by over half."], "caution": "Some of these results are doubtful; see the notes after them.", "values": {"sites": {"Ca": {"Vzz_1e21_V_per_m2": -2.3, "asymmetry": 0.0, "isotope": "43Ca", "quadrupole_coupling_size_MHz": 2.27, "highest_NQR_line_MHz": 0.486}, "Hf1": {"Vzz_1e21_V_per_m2": -3.16, "asymmetry": 0.0, "isotope": "177Hf", "quadrupole_coupling_size_MHz": 258, "highest_NQR_line_MHz": 55.2}, "Hf2": {"Vzz_1e21_V_per_m2": -5.45, "asymmetry": 0.36, "isotope": "177Hf", "quadrupole_coupling_size_MHz": 444, "highest_NQR_line_MHz": 93.9}, "S1": {"Vzz_1e21_V_per_m2": -0.66, "asymmetry": 0.0, "Vzz_axis": "along c", "isotope": "33S", "quadrupole_coupling_size_MHz": 1.1, "highest_NQR_line_MHz": 0.551}, "S2": {"Vzz_1e21_V_per_m2": 0.07, "asymmetry": 0.0, "Vzz_axis": "along c", "isotope": "33S", "quadrupole_coupling_size_MHz": 0.124, "highest_NQR_line_MHz": 0.062}, "S3": {"Vzz_1e21_V_per_m2": 1.22, "asymmetry": 0.14, "Vzz_axis": "at 73° to its shortest bond (to Hf)", "isotope": "33S", "quadrupole_coupling_size_MHz": 2.04, "highest_NQR_line_MHz": 1.03}, "S4": {"Vzz_1e21_V_per_m2": -0.55, "asymmetry": 0.23, "Vzz_axis": "towards a neighbouring Hf", "isotope": "33S", "quadrupole_coupling_size_MHz": 0.928, "highest_NQR_line_MHz": 0.468}}}, "structure": {"cell": {"a": 7.214, "c": 12.666}, "sites": [["Ca", "1a", 0, 0, 0], ["Hf", "2c", 0, 0, 0.2773], ["Hf", "6i", 0.4981, 0.5019, 0.2664], ["S", "2d", "1/3", "2/3", 0.1485], ["S", "2d", "1/3", "2/3", 0.6222], ["S", "6i", 0.1649, 0.8351, 0.8496], ["S", "6i", 0.1688, 0.8312, 0.3834]], "relaxed_in": "r²SCAN+rVV10", "starting_structure": "a guess, made by putting other elements into another crystal's structure, and relaxing or resizing it with learned potentials"}, "ground_state": {"method": "r²SCAN+rVV10", "program": "dft", "energy_above_hull_meV_per_atom": 7, "magnetic_order": "none"}, "notes_on_the_results": {"notes": ["At S2, a coarser mesh of k-points changes the gradient by 34%.", "By Löwdin's projections, S1's p orbital along the axis of Vzz holds 1.58 electrons, and the two across it 1.53 each on average; S3's p orbital along the axis of Vzz holds 1.55 electrons, and the two across it 1.58 each on average; S4's p orbital along the axis of Vzz holds 1.53 electrons, and the two across it 1.53 each on average. These counts move charge from anions to cations, so they compare only between sites with like neighbours, and to about 0.03 electron. In our tests an imbalance of under 0.2 electron followed the gradient poorly.", "At Ca, Hf1 and Hf2, a coarser mesh of k-points may change the gradient by up to a quarter, or by 0.04 × 10²¹ V/m² where it is small.", "The remaining notes are on the crystal's structure and ground state.", "The ground state's Fermi level lies about 0.4 eV above a gap of about 1.4 eV, with 2 electrons between them for every 25 atoms."]}, "run_times": {"this_property": ["r²SCAN+rVV10 single point with electric field gradients, 2 runs (25 atoms): 33 s (196 k-points) and 35 s (144 k-points) on 16 vCPUs (Intel Xeon).", "r²SCAN+rVV10 single point (25 atoms, 196 k-points): 42 s on 16 vCPUs (Intel Xeon).", "Together these used 29 vCPU-minutes."]}}